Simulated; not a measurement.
{"film": "amorphous In–Ga–Zn oxide (In:Ga:Zn = 10:1:1)", "defect": "one added H", "method": "Plane-wave PAW DFT in VASP 6.6.1, with the potentials In_d, Ga_d_GW, Zn, O and H, at 450 eV, in a periodic amorphous cell of about 72 metal atoms, made self-consistent at the one k-point (¼, ¼, ¼). Each run begins with a rough one in PBEsol, which in a charged cell gives a BRMIX warning, as it starts from neutral atoms. Every run is a single point at a structure that r²SCAN relaxed in our DFT code, in a cell that a learned potential had quenched. A defect's structure is a minimum from a search about one site. It needn't be the lowest there, nor its charge the stable one. The cell has one defect for about 100 O, and a uniform background cancels any charge. Its O are matched to the perfect film's by the least movement, which also names any vacant site, and a distance from the defect is from the nearest of that site and its H. r²SCAN and LAK are meta-GGAs, and HSE06 is a screened hybrid. A shift is a core electron's binding energy, as XPS sees it, less its element's mean in the perfect cell. An initial-state shift has no hole, and is that of the depth of r²SCAN's 1s level, for the metals too. A shift with the hole comes from the cost in total energy of taking an electron from one atom's O 1s, In 3d, Ga 2p or Zn 2p shell and out of the cell, while the valence electrons relax, without spin, and the atoms and the other core electrons are held. That cost less the 1s level's depth is set against its mean over eight O, or two atoms of that metal, drawn at random from the perfect cell, and the difference is added to the initial-state shift. A defect's cell is aligned with the perfect one on the levels of the half of the atoms that lie furthest from the defect. The atoms described are any hydroxyl's O, the nearest metal to any H on metal and, where electrons are trapped, the nearby metal or pair of metals whose spheres gain most s electrons in r²SCAN. Beside an H, those must also match the metals that hold the electrons in our DFT code. If that leaves no O or no metal, the most changed one is added, which is that within 4 Å whose 1s level the defect moves most, up or down. In, Ga and Zn count as bonded to O within 2.65, 2.35 and 2.5 Å, and to H within 2.45, 2.2 and 2.25, and H to O within 1.3.", "film's_making": "The film is modelled by 7 cubic, periodic and stoichiometric cells of 177 atoms, with no surface and no hydrogen of their own. A learned potential cooled each from a melt, at 30 K/ps from 1,900 to 700 K, at no pressure. Most compositions were cooled more slowly, but those like this one then tend to crystallise. 1 more of this film's cells was dropped for beginning to crystallise. r²SCAN relaxed the cells to zero pressure, though a cube keeps a shear stress of about 1 GPa, and aged them: it put a vacancy (neutral, and +2) or a proton at each O, or a hydride beside each metal atom, relaxed, undid that and relaxed again, and kept any form that was over 0.04 eV lower with no O–O or metal–metal bond. A wider search can still find lower ones. A sputtered or ALD film isn't made so, and its structure may differ.", "known_errors": "An initial-state shift can have the wrong sign beside a defect: in our first 450 or so defects, r²SCAN's hole added 0.4 to 1.0 eV at a hydroxyl, and took 0.3 to 1.0 eV from a metal with trapped electrons, 0.2 ± 0.1 from a hydride's metal and 0.1 ± 0.2 from an O beside a vacancy. Beside a charged defect that was alone, with no free carriers, the shifts would be roughly 0.2 eV higher for each positive charge and lower for each negative one, which can be 100% of them, and that isn't added. The few drawn atoms leave the zero of the shifts with a hole unsure by about 0.04 eV, or 8% of a shift of 0.5 eV. In five defects' cells, a cutoff of 600 eV or four k-points moved r²SCAN's shifts by at most 0.01 eV, or 2% of their mean size. Between gases, such shifts were within about 5% of those of PySCF with all electrons, though each metal had only two or three gases. No larger cell was tried, and no second code has repeated a film.", "lab_check": "Against hydroxyls' measured O 1s shifts in eight crystalline hydroxides and oxyhydroxides, r²SCAN's were 14% (0.16 eV) off on average, mostly too small, which passes our bar of 25%. LAK's and HSE06's were 12% off. In amorphous InGaZnO₄, ZnGa₂O₄ and ZnAl₂O₄, seven separations of O 1s from a metal's line, less the same in that metal's own oxide, were 92% (0.23 eV) off in r²SCAN, which misses that bar, though the sources themselves scatter by 0.1 to 0.3 eV. The shifts of metal–metal bonds in GaSe and InSe had the right sign and were 33% too small, but are too few for a test. No shift at a vacancy or a hydride was checked.", "series": "XPS shifts: added H atoms in amorphous In–Ga–Zn oxide (In:Ga:Zn = 10:1:1)", "cell": {"name": "cell 1, site 137", "atoms_with_no_defect": "In60 Ga6 Zn6 O105", "side_Å": 13.34, "film's_density_g/cm³": 6.57}, "charge": "−1", "hydrogen_is": "H on metal", "atoms_within_4_Å_of_the_defect_or_described_below,_by_their_numbers_in_this_cell,_xyz_in_Å": "H 177: 0.00 0.00 0.00; In 28: 1.76 0.65 0.25; In 11: -1.85 -0.32 0.51; O 147: -1.85 0.05 -1.58; In 37: 0.02 -0.69 -2.34; O 129: 0.06 -2.34 -0.98; O 150: -1.65 1.80 0.73; O 109: -0.88 -1.22 2.16; O 137: 1.95 0.02 -1.80; Zn 66: -0.88 2.18 -1.38; O 89: 2.00 -1.49 1.18; O 98: 0.98 2.46 -0.87; O 118: 1.32 1.11 2.26; In 49: 0.25 -2.71 1.19; In 14: -0.53 1.95 2.63; O 112: -0.07 1.33 -3.16; Zn 69: 1.96 -0.64 2.87; O 85: -3.42 -1.61 0.84; O 87: 3.85 0.66 0.07; In 31: 1.97 1.97 -2.84", "about_this_form": ["This form came from a search for H on metal, which usually isn't the lowest at this charge: in r²SCAN a hydroxyl beside a metal–metal bond is often lower."], "atoms": [{"line": "O 1s of atom 129", "is": "the most changed O within 4 Å", "neighbours_(and_how_many_O_each_metal_has)": "In at 2.08 Å (5 O), In at 2.14 Å (5 O), In at 2.20 Å (6 O)", "from_the_defect_Å": 2.54, "in_the_perfect_film": "In at 2.14 Å (5 O), In at 2.15 Å (5 O), In at 2.24 Å (6 O), In at 2.33 Å (6 O)", "moved_from_there_Å": 1.38, "initial-state_shift_in_r²SCAN_eV": -0.61, "of_which_the_change_from_the_perfect_film_eV": -0.41, "shift_with_the_hole_eV": {"r²SCAN": -0.69, "LAK": -0.69, "HSE06": -0.72}}, {"line": "In 3d of atom 28", "is": "the nearest metal to an H on metal", "neighbours": "O at 2.10, 2.11, 2.15, 2.27 and 2.34 Å; H at 1.89 Å; nearest metal Zn at 2.93 Å", "from_the_defect_Å": 1.89, "in_the_perfect_film": "O at 2.08, 2.14, 2.14, 2.30, 2.32 and 2.33 Å; nearest metal Zn at 2.96 Å", "moved_from_there_Å": 0.28, "initial-state_shift_in_r²SCAN_eV": -0.32, "of_which_the_change_from_the_perfect_film_eV": -0.12, "shift_with_the_hole_eV": {"r²SCAN": -0.4, "LAK": -0.43, "HSE06": -0.45}}], "other_atoms_within_4_Å": {"columns": "the atom (and its neighbours), its distance from the defect in Å, its initial-state shift in r²SCAN, and the change in that from the perfect film, in eV", "rows": ["In 11 (4 O and 1 H, was 5 O) 1.95 0.40 0.38", "O 147 (In2GaZn) 2.43 0.53 0.12", "In 37 (5 O and 1 H, was 5 O) 2.44 0.04 -0.03", "O 150 (In3Zn) 2.55 0.39 0.08", "O 109 (In3) 2.63 -0.07 0.25", "O 137 (In4) 2.66 -0.17 0.01", "Zn 66 (5 O) 2.73 0.04 0.12", "O 89 (In2Zn2) 2.75 -0.23 0.01", "O 98 (In3Zn) 2.79 -0.30 0.00", "O 118 (In2Zn) 2.85 -0.30 0.03", "In 49 (6 O) 2.97 -0.46 -0.07", "In 14 (5 O) 3.32 0.28 0.11", "O 112 (In3Zn) 3.43 -0.27 0.05", "Zn 69 (4 O) 3.53 -0.14 0.03", "O 85 (In3) 3.88 0.17 0.05", "O 87 (In3) 3.90 -0.32 -0.07", "In 31 (6 O) 3.98 -0.19 0.03"]}, "initial-state_shifts_in_r²SCAN_of_the_cell's_105_O": {"mean_change_from_the_perfect_film_of_the_11_within_4_Å_eV": 0.01, "greatest_eV": {"here": 0.83, "at_the_same_sites_in_the_perfect_film": 0.81}, "number_over_+0.8_eV": {"here": 1, "at_the_same_sites_in_the_perfect_film": 1}}, "rough_addition_to_the_shifts_beside_the_defect_if_it_were_alone,_with_no_background_or_free_carriers,_as_a_point_charge_in_the_film's_calculated_static_permittivity_eV": -0.17, "mean_seconds_for_one_hole_on_16_vCPUs,_with_the_last_two_starting_from_r²SCAN's_orbitals": {"the start in PBEsol": 316, "r²SCAN": 490, "LAK": 579, "HSE06": 2983}, "run_times": ["r²SCAN ground state, with core levels and field gradients, in VASP, 2 runs (177 to 178 atoms): 693 to 750 s each on 16 vCPUs (AMD EPYC, Intel Xeon).", "single points with a core hole in r²SCAN, then LAK, then HSE06, in VASP, 2 runs (178 atoms): 4,092 to 4,648 s each on 16 vCPUs (AMD EPYC).", "LAK ground state, with core levels and field gradients, in VASP (178 atoms): 929 s on 16 vCPUs (Intel Xeon).", "HSE06 ground state, with core levels and field gradients, in VASP (178 atoms): 3,139 s on 16 vCPUs (Intel Xeon)."]}